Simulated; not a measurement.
{"formula": "YSnF7", "space_group": "P2_1", "property": "elastic stiffness", "method": {"name": "r²SCAN, from the stresses under small strains with the atoms relaxed, at 0 K", "program": "dft", "known_error": "In our tests of r²SCAN on semiconductors and insulators without moments, the bulk modulus was typically 6% from the measured one (167 crystals), and the shear modulus 4%, mostly too high (57)."}, "notes": ["The values leave out spin–orbit coupling.", "The remaining notes are on the crystal's structure and ground state.", "A real form can lie above another if it is made at high pressure or temperature. DFT can also misrank two forms, as r²SCAN puts rutile above anatase, and hcp Co above bcc.", "The gap of a halide in r²SCAN is typically 25 to 35% too narrow, by our tests."], "caution": "Some of these results are doubtful; see the notes after them.", "structure": {"cell": {"a": 5.962, "b": 5.681, "c": 8.134, "beta": 102.74}, "sites": [["Y", "2a", 0.1563, 0, 0.1884], ["Sn", "2a", 0.3123, -0.0084, 0.7258], ["F", "2a", 0.0553, 0.2149, 0.706], ["F", "2a", 0.0384, 0.2972, 0.0192], ["F", "2a", 0.1074, 0.7143, 0.708], ["F", "2a", 0.2666, 0.9982, 0.4797], ["F", "2a", 0.3691, 0.991, 0.973], ["F", "2a", 0.4546, 0.7439, 0.2591], ["F", "2a", 0.4339, 0.2673, 0.2674]], "relaxed_in": "r²SCAN", "starting_structure": "a measured one from the Crystallography Open Database"}, "values": {"bulk_modulus_GPa": null, "shear_modulus_GPa": null, "young_modulus_GPa": null, "poisson_ratio": null, "elastically_stable": null, "elastic_constants_GPa": null, "density_g_per_cm3": 4.21}, "ground_state": {"method": "r²SCAN", "program": "dft", "energy_above_hull_meV_per_atom": 8, "magnetic_order": "none"}, "notes_on_the_results": {"notes": ["A strain of about 1% moves atoms by up to 0.40 Å, too far for the stresses to be taken as linear in it, so there are no reliable elastic constants. The crystal is very soft along that motion, or unstable. Atoms of the site F1, counting that element's sites in the structure's order, move furthest, one of them roughly along [110], under the strain ε₅ = −1.5%, ε₆ = +1.5% (x along a and y in the plane of a and b).", "A linear fit to the stresses all the same gives, in GPa, C₁₁ = 71.1, C₁₂ = 32.0, C₁₃ = 22.4, C₂₂ = 50.9, C₂₃ = 14.7, C₃₃ = 141, C₄₄ = 31.0, C₅₅ = 20.8, C₆₆ = 72.7, C₁₅ = 4.8, C₂₅ = 13.9, C₃₅ = −5.8, C₄₆ = 5.5 (atoms relaxed under strains of about 1%, x along a and y in the plane of a and b). Hill's mean of those gives a bulk modulus of 40.3 GPa and a shear modulus of 30.6 GPa. These numbers may be far off, and don't count as results.", "The remaining notes are on the crystal's structure and ground state.", "The crystal lies 8 meV per atom above another structure of this formula, one from the Materials Project in space group P2_1/c."]}, "run_times": {"this_property": ["r²SCAN relaxation in a fixed cell for the elastic constants, 8 runs (18 atoms, 72 k-points): from 27 s (6 steps) to 62 s (8 steps) on 16 vCPUs (AMD EPYC), summing to 4.5 min."]}}